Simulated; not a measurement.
{"formula": "Sr2CaAsN", "space_group": "P4/mmm", "property": "band gap under pressure", "method": {"name": "r²SCAN+rVV10, from cells of slightly less and more volume with the shape and atoms relaxed, at 0 K", "program": "dft", "known_error": "In our tests of r²SCAN on nine mostly stiff crystals without moments, the gap's dE/d ln V was on average 1.0 eV from the measured one and its dE/dP 7 meV per GPa, though a soft crystal's error per GPa can be many times that."}, "caution": "Some of these results are doubtful; see the notes after them.", "structure": {"cell": {"a": 5.068, "c": 4.749}, "sites": [["Sr", "2e", 0, 0.5, 0.5], ["Ca", "1a", 0, 0, 0], ["As", "1c", 0.5, 0.5, 0], ["N", "1b", 0, 0, 0.5]], "relaxed_in": "r²SCAN+rVV10", "starting_structure": "a calculated one from the Alexandria database"}, "values": {"gap_slope_with_pressure_meV_per_GPa": -15.6, "gap_slope_with_log_volume_eV": 0.9, "least_direct_gap_slope_with_log_volume_eV": 0.9, "hydrostatic_bulk_modulus_GPa": 57.9}, "ground_state": {"method": "r²SCAN+rVV10", "program": "dft", "energy_above_hull_meV_per_atom": 34, "band_gap_eV": 0.55, "magnetic_order": "none"}, "notes_on_the_results": {"notes": ["With 2% less and more volume (steps of 0.02 in ln V), and the shape and atoms relaxed, the pressure changes by +1.21 and −1.11 GPa, which is a bulk modulus of 57.9 GPa. Each 1% of volume changes a by 0.34% and c by 0.31%.", "The r²SCAN+rVV10 gap changes by −22 meV when squeezed and by +14 meV when stretched, so dE/d ln V is 0.90 eV and dE/dP is −15.6 meV per GPa. The two sides differ, so that slope is rough.", "The gap stays direct, so the least direct gap has nearly the same slope.", "A slope of under 1 eV in the volume is within the method's error, so even its sign is unsure.", "The remaining notes are on the crystal's structure and ground state.", "At its size, the gap in r²SCAN+rVV10 is typically 20 to 40% too narrow, by our tests, and can be under half the real one."]}, "run_times": {"this_property": ["r²SCAN+rVV10 relaxation in a fixed cell, 5 runs (5 atoms, 320 k-points, 1 step): 8 to 11 s each on 4 vCPUs (AMD EPYC), summing to 47 s.", "r²SCAN+rVV10 single point with band energies, 3 runs (5 atoms, 180 k-points, bands at 42 k-points): 5 to 6 s each on 4 vCPUs (AMD EPYC), summing to 17 s.", "Together these used 4.3 vCPU-minutes."]}}